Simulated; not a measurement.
{"formula": "Rb3NiF7", "space_group": "P4/mbm", "property": "electric field gradients and quadrupole couplings", "method": {"name": "r²SCAN+U (U = 2.4 eV on Ni)", "program": "our DFT code", "known_error": "In our tests on 74 crystals, none a known magnet or with a U, 83 quadrupole couplings lay typically 10% from the measured ones, but small ones can be far off, and in four salts with nearly degenerate d orbitals Fe's Mössbauer splittings were mostly 1.6 to 3 times too large."}, "notes": ["The gradients are for atoms at rest. Vzz is the tensor's principal value of largest size. A coupling is the size of eQVzz/h, for the isotope's tabulated quadrupole moment Q (Stone, IAEA, INDC(NDS)-0833, 2021). A site's number counts its element's sites in the structure's order.", "The gradient at Ni is less sure than the known error says. In our repeats of gradients over 0.3 × 10²¹ V/m² that passed our other checks, our DFT code's and VASP's sizes differed by over a quarter at 17 of 48 sites of Ni and 12 of 44 of Ir, against 4% of all others.", "The remaining notes are on the crystal's structure and ground state.", "In a compound of low-spin Fe, Co or Ni without moments, the gap in r²SCAN+U can be too wide as well as too narrow."], "caution": "Some of these results are doubtful; see the notes after them.", "structure": {"cell": {"a": 7.924, "c": 5.847}, "sites": [["Rb", "2a", 0, 0, 0], ["Rb", "4h", 0.189, 0.689, 0.5], ["Ni", "2d", 0, 0.5, 0], ["F", "2b", 0, 0, 0.5], ["F", "4g", 0.1585, 0.6585, 0], ["F", "8k", 0.3888, 0.8888, 0.2167]], "relaxed_in": "r²SCAN+U (U = 2.4 eV on Ni)", "starting_structure": "a measured one from the Crystallography Open Database"}, "values": {"sites": {"Rb1": {"Vzz_1e21_V_per_m2": -2.51, "asymmetry": 0.0, "Vzz_axis": "along c (towards a neighbouring F)", "isotope": "87Rb", "quadrupole_coupling_size_MHz": 8.09, "highest_NQR_line_MHz": 4.05}, "Rb2": {"Vzz_1e21_V_per_m2": -1.48, "asymmetry": 0.87, "Vzz_axis": "at right angles to c", "isotope": "87Rb", "quadrupole_coupling_size_MHz": 4.78, "highest_NQR_line_MHz": 2.67}, "Ni": {"Vzz_1e21_V_per_m2": -0.81, "asymmetry": 0.51, "isotope": "61Ni", "quadrupole_coupling_size_MHz": 3.18, "highest_NQR_line_MHz": 1.65}, "F1": {"Vzz_1e21_V_per_m2": 0.32, "asymmetry": 0.0}, "F2": {"Vzz_1e21_V_per_m2": 21.4, "asymmetry": 0.01}, "F3": {"Vzz_1e21_V_per_m2": 21.6, "asymmetry": 0.03}}}, "ground_state": {"method": "r²SCAN+U", "program": "our DFT code", "energy_above_hull_meV_per_atom": 4, "magnetic_order": "none"}, "notes_on_the_results": {"notes": ["Where the asymmetry is near 1, Vzz's sign and axis say little."]}, "run_times": {"this_property": ["Our DFT code, r²SCAN+U single point with electric field gradients (22 atoms, 175 k-points): 28 s on 4 vCPUs (Intel Xeon)."]}}